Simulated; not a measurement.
{"material": "amorphous SiO₂/largely crystalline HfO₂ with an oxide layer of Mg, at 3.6×10¹⁴ cations/cm²", "family": "thinner and thicker dipole layers between amorphous silica and largely crystalline hafnia", "design": {"dopant": "Mg", "codopant": null, "share": 50, "cations": 4}, "added_cations_1e14_per_cm2": {"Mg": 3.63}, "method": "Learned potentials made this structure. NEP89 quenched the two films, and PET-MAD relaxed them, and then, with every mass set to 25 u, melted the middle of the stack at 5000 K, held it at 3200 K for 4.5 ps, cooled it to 1400 K in 9 ps and then to 100 K, and relaxed it. r²SCAN at 500 eV (PAW, Γ point, dipole correction) then relaxed it for up to 12 steps, towards 0.12 eV/Å. Atoms tagged 0 stayed where the potentials put them, and those tagged 2 moved as one body. The undoped stacks' and crystalline oxides' values were calculated beforehand in the DFT code, with the same PAW files. A threshold shift is the vacuum step of a blank, which is the same stack with a layer of HfO₂, less this stack's. The blank's layer has as many cations as this one. What HSE06 adds to the blank is taken from a blank with eight. No cell was tested for whether bonds still join the silica to the hafnia.", "check_against_measurements": "At this dose the method failed its check. With La, Al and Y, mean shifts from the blank were 0.165 V off, where predicting no shift gives 0.166, though the three came out in the measured order. From the stack with no layer, which wasn't the check's zero, they were 0.05 V off. The measured values were interpolated or scaled from other doses, and the other elements and quantities are unchecked at this one. Measured with Mg alone, in other stacks: −0.2 V (Ritzenthaler et al., ICICDT 2015) and −0.5 V (Sato et al., VLSI Symposium 2008), both at unknown doses.", "limits": "There is no silicon channel, gate metal or fixed charge, and the layer was put at the interface by hand. The potentials have no explicit long-range electrostatics. PET-MAD's energies favour large dipoles more than r²SCAN's do, so it probably exaggerates differences between layers. The slab's free faces can set its gap. The melt's height is fixed by an assumed volume for each oxide, which the added thickness mostly repeats.", "note": "This is one small glass. Its step scatters from glass to glass by 0.6 to 1.2 V, depending on the layer, so only the mean of many is a prediction. A state's shares are as the DFT code divides it among the atoms, and another division would give other shares.", "zero_of_the_shifts": "The blank only adds HfO₂ to HfO₂, which should shift nothing, yet its vacuum step lies 0.21 ± 0.05 V from that of the stack with no layer, for an unknown cause. So the zero of these shifts is unsure by about that much, and those from the blank were mostly more negative than the measured ones.", "threshold_shift_of_all_cells_V": {"mean": -0.235, "standard_error": 0.078, "cells": 127, "mean_from_the_stack_with_no_layer": -0.021}, "r2SCAN": {"vacuum_step_hafnia_less_silica_eV": -1.842, "slab_gap_eV": 3.495, "highest_filled_state_shares": {"Si": 0.01, "O": 0.94, "Hf": 0.04, "Mg": 0.02}, "lowest_empty_state_shares": {"Si": 0.0, "O": 0.41, "Hf": 0.59, "Mg": 0.0}, "threshold_shift_V": 0.402, "largest_force_left_eV_per_angstrom": 0.07, "dopants": {"Mg": {"effective_coordination_number": 3.8, "oxygen_bond_angstrom": 1.966, "share_of_its_oxygens_on_Si": 0.77, "share_of_its_oxygens_on_Hf": 0.46}}, "Si_O_Si_bridges": 40, "oxygens_on_one_Si": 16, "O_O_bonds": 0}, "structure_from_the_learned_potentials": {"cell_angstrom": [10.5, 10.5, 27.0], "elements": "Si Si Si O O Si O Si O O O O O Si O Si O Si O O O Si O O Si O O O O O Si Si Si O Si Si O Si O O O O Si O Si O O O O O Si Si O O O Si Si O O O Si O O Si O O O O O O O O O O Hf O Hf Hf Hf O O Hf O O O O O O Hf Hf O Hf Hf O O Hf Hf O O Hf Hf Hf O O O Hf O Hf O Hf Hf O O O O O Hf O O Hf O O O O O O O O O O Hf O O O O O Hf O O Hf O O O Hf O O Mg O Mg O Mg Mg", "tags": "01111111100001010101110111110010001100111110011111000000000100001001011121112222112112211221212212122121211122121112112211112121121122212122222111111111", "positions_angstrom": [[6.223, 4.49, 6.43], [7.472, 3.243, 9.022], [9.411, 5.967, 13.831], [2.156, 2.229, 10.191], [8.219, 9.981, 14.86], [2.012, 3.8, 10.652], [0.959, 4.538, 9.624], [9.959, 8.924, 12.672], [9.351, 7.543, 13.394], [4.187, 0.811, 5.779], [7.568, 8.087, 5.881], [6.368, 3.982, 7.958], [7.666, 4.291, 5.682], [5.141, 7.927, 12.426], [9.73, 7.758, 7.362], [2.844, 0.979, 10.99], [4.166, 2.169, 7.973], [8.096, 0.693, 11.95], [9.373, 4.705, 7.616], [1.686, 2.995, 17.651], [2.377, 10.01, 10.592], [0.826, 4.21, 15.156], [4.89, 8.663, 6.234], [0.146, 9.761, 13.907], [9.804, 10.073, 15.294], [7.31, 6.468, 10.41], [5.6, 8.46, 10.929], [7.334, 0.558, 10.509], [3.679, 10.112, 8.073], [10.27, 10.38, 7.09], [7.602, 0.362, 8.95], [9.988, 9.17, 8.103], [6.169, 7.696, 6.69], [6.127, 0.39, 8.254], [6.125, 7.313, 9.803], [3.646, 6.285, 10.6], [9.416, 6.224, 5.332], [9.2, 7.764, 5.827], [9.009, 3.761, 9.649], [1.55, 3.782, 12.168], [6.52, 7.749, 13.28], [0.398, 8.55, 11.412], [1.543, 8.692, 10.244], [8.571, 9.499, 8.78], [10.389, 3.931, 8.629], [4.754, 6.487, 9.47], [8.083, 1.835, 8.393], [6.716, 3.341, 10.453], [3.312, 4.714, 10.486], [8.649, 9.674, 12.16], [9.216, 4.729, 5.986], [3.746, 9.859, 6.452], [6.428, 7.874, 8.313], [5.076, 3.48, 5.824], [2.205, 9.547, 5.912], [0.645, 10.102, 5.756], [0.906, 2.618, 6.087], [0.977, 9.071, 8.724], [0.717, 1.18, 5.284], [2.396, 7.319, 10.306], [3.995, 2.358, 6.353], [5.842, 6.102, 6.391], [2.51, 2.918, 5.961], [4.596, 0.791, 8.736], [4.419, 1.048, 10.358], [0.59, 2.769, 7.707], [10.373, 3.712, 5.41], [4.139, 8.703, 13.468], [10.183, 8.895, 5.061], [9.91, 8.751, 16.244], [2.762, 1.132, 12.556], [4.295, 6.561, 12.069], [9.929, 4.589, 20.117], [9.013, 4.856, 12.742], [6.124, 6.688, 17.671], [1.542, 5.858, 18.283], [1.18, 0.454, 20.41], [6.429, 8.362, 21.507], [2.925, 3.116, 21.509], [6.429, 9.836, 20.117], [6.578, 1.367, 16.574], [8.45, 4.75, 16.877], [6.429, 1.864, 19.924], [0.921, 8.569, 18.365], [5.859, 9.575, 15.564], [4.677, 1.819, 21.882], [1.179, 1.824, 21.882], [4.971, 8.386, 17.924], [6.182, 2.721, 17.902], [9.929, 3.118, 21.509], [2.93, 9.839, 20.123], [9.501, 8.622, 18.184], [6.426, 3.115, 21.508], [4.485, 5.737, 18.334], [1.179, 7.072, 21.882], [9.932, 8.367, 21.511], [4.138, 8.426, 15.444], [2.929, 1.866, 19.924], [7.527, 8.226, 17.199], [4.679, 0.452, 20.408], [4.677, 5.701, 20.402], [10.348, 2.121, 17.683], [6.432, 7.113, 19.92], [6.482, 4.534, 16.939], [8.175, 1.82, 21.88], [2.683, 7.914, 17.999], [3.073, 6.91, 16.329], [2.996, 1.289, 17.441], [8.18, 7.07, 21.876], [1.178, 5.706, 20.406], [7.42, 8.034, 14.971], [1.175, 4.266, 21.935], [8.212, 6.075, 18.271], [4.24, 3.101, 17.699], [0.711, 2.869, 14.312], [4.677, 4.261, 21.93], [2.89, 4.709, 17.399], [0.356, 5.586, 14.428], [9.935, 1.869, 19.925], [2.93, 8.365, 21.509], [3.234, 1.596, 15.532], [5.752, 7.022, 15.724], [6.822, 1.12, 12.882], [8.278, 10.361, 18.343], [8.177, 4.262, 21.931], [8.384, 6.047, 15.15], [9.931, 9.839, 20.122], [4.821, 0.63, 18.324], [3.04, 9.592, 16.706], [6.428, 4.586, 20.117], [6.345, 9.958, 17.541], [10.076, 0.947, 16.094], [4.68, 7.068, 21.876], [2.928, 7.116, 19.922], [9.94, 7.118, 19.923], [1.155, 0.682, 18.313], [8.178, 5.701, 20.404], [10.274, 3.995, 16.404], [2.926, 4.589, 20.12], [8.179, 0.451, 20.409], [4.681, 9.509, 21.934], [8.178, 9.511, 21.934], [1.181, 9.515, 21.939], [2.916, 2.628, 13.854], [9.264, 1.746, 11.997], [4.611, 3.096, 13.146], [6.64, 0.722, 14.724], [2.419, 4.369, 15.441], [5.656, 2.282, 11.742], [8.397, 3.015, 17.905], [10.254, 3.172, 12.644], [7.926, 4.858, 11.11]]}, "structure_after_r2SCAN": {"cell_angstrom": [10.5, 10.5, 27.0], "elements": "Si Si Si O O Si O Si O O O O O Si O Si O Si O O O Si O O Si O O O O O Si Si Si O Si Si O Si O O O O Si O Si O O O O O Si Si O O O Si Si O O O Si O O Si O O O O O O O O O O Hf O Hf Hf Hf O O Hf O O O O O O Hf Hf O Hf Hf O O Hf Hf O O Hf Hf Hf O O O Hf O Hf O Hf Hf O O O O O Hf O O Hf O O O O O O O O O O Hf O O O O O Hf O O Hf O O O Hf O O Mg O Mg O Mg Mg", "tags": "01111111100001010101110111110010001100111110011111000000000100001001011121112222112112211221212212122121211122121112112211112121121122212122222111111111", "positions_angstrom": [[6.223, 4.49, 6.43], [7.473, 3.226, 8.996], [9.496, 5.829, 13.754], [2.154, 2.053, 10.159], [8.307, 9.758, 14.812], [2.088, 3.636, 10.598], [0.956, 4.417, 9.692], [10.003, 8.788, 12.591], [9.381, 7.409, 13.327], [4.187, 0.811, 5.779], [7.568, 8.087, 5.881], [6.368, 3.982, 7.958], [7.666, 4.291, 5.682], [5.126, 7.76, 12.344], [9.73, 7.758, 7.362], [2.864, 0.815, 10.973], [4.166, 2.169, 7.973], [8.231, 0.61, 11.873], [9.373, 4.705, 7.616], [1.781, 2.787, 17.559], [2.5, 9.813, 10.58], [0.886, 4.07, 15.07], [4.89, 8.663, 6.234], [0.21, 9.617, 13.81], [9.896, 9.904, 15.212], [7.309, 6.397, 10.373], [5.568, 8.359, 10.88], [7.333, 0.526, 10.505], [3.679, 10.112, 8.073], [10.27, 10.38, 7.09], [7.602, 0.354, 8.934], [9.988, 9.17, 8.103], [6.169, 7.696, 6.69], [6.127, 0.39, 8.254], [6.126, 7.233, 9.759], [3.65, 6.137, 10.463], [9.416, 6.224, 5.332], [9.2, 7.764, 5.827], [9.008, 3.74, 9.627], [1.712, 3.638, 12.143], [6.514, 7.553, 13.181], [0.45, 8.39, 11.353], [1.586, 8.564, 10.181], [8.571, 9.499, 8.78], [10.389, 3.931, 8.629], [4.785, 6.383, 9.371], [8.085, 1.821, 8.371], [6.733, 3.286, 10.434], [3.368, 4.552, 10.33], [8.703, 9.558, 12.076], [9.216, 4.729, 5.986], [3.746, 9.859, 6.452], [6.428, 7.874, 8.313], [5.076, 3.48, 5.824], [2.205, 9.547, 5.912], [0.645, 10.102, 5.756], [0.906, 2.618, 6.087], [0.977, 9.071, 8.724], [0.717, 1.18, 5.284], [2.387, 7.154, 10.147], [3.995, 2.358, 6.353], [5.842, 6.102, 6.391], [2.51, 2.918, 5.961], [4.596, 0.791, 8.736], [4.441, 0.978, 10.366], [0.59, 2.769, 7.707], [10.373, 3.712, 5.41], [4.151, 8.538, 13.398], [10.183, 8.895, 5.061], [10.092, 8.613, 16.181], [2.714, 0.95, 12.536], [4.263, 6.417, 11.951], [10.025, 4.367, 20.018], [9.116, 4.733, 12.647], [6.221, 6.471, 17.563], [1.652, 5.634, 18.194], [1.276, 0.232, 20.311], [6.525, 8.14, 21.408], [3.021, 2.894, 21.41], [6.525, 9.614, 20.018], [6.676, 1.154, 16.494], [8.522, 4.534, 16.766], [6.524, 1.642, 19.825], [1.042, 8.355, 18.336], [5.938, 9.37, 15.461], [4.773, 1.597, 21.783], [1.275, 1.602, 21.783], [5.073, 8.174, 17.821], [6.275, 2.513, 17.809], [10.025, 2.896, 21.41], [3.026, 9.617, 20.024], [9.633, 8.436, 18.083], [6.522, 2.892, 21.41], [4.579, 5.532, 18.237], [1.275, 6.85, 21.784], [10.028, 8.145, 21.412], [4.208, 8.222, 15.363], [3.025, 1.644, 19.824], [7.641, 8.007, 17.074], [4.774, 0.23, 20.31], [4.772, 5.478, 20.303], [10.441, 1.932, 17.596], [6.528, 6.89, 19.821], [6.557, 4.32, 16.827], [8.271, 1.597, 21.781], [2.79, 7.692, 17.915], [3.152, 6.703, 16.235], [3.082, 1.064, 17.349], [8.276, 6.847, 21.777], [1.274, 5.483, 20.307], [7.463, 7.826, 14.847], [1.271, 4.044, 21.836], [8.296, 5.836, 18.17], [4.335, 2.886, 17.615], [0.706, 2.744, 14.218], [4.773, 4.038, 21.831], [2.988, 4.484, 17.304], [0.442, 5.471, 14.362], [10.031, 1.646, 19.826], [3.026, 8.142, 21.41], [3.271, 1.415, 15.463], [5.816, 6.817, 15.634], [7.048, 1.101, 12.884], [8.375, 10.149, 18.248], [8.273, 4.04, 21.832], [8.448, 5.859, 15.052], [10.027, 9.617, 20.023], [4.92, 0.407, 18.224], [3.126, 9.38, 16.647], [6.524, 4.364, 20.018], [6.446, 9.736, 17.439], [10.142, 0.798, 15.986], [4.776, 6.845, 21.776], [3.024, 6.894, 19.823], [10.035, 6.896, 19.824], [1.221, 0.469, 18.211], [8.274, 5.479, 20.305], [10.38, 3.862, 16.352], [3.022, 4.366, 20.021], [8.274, 0.228, 20.31], [4.777, 9.287, 21.835], [8.273, 9.289, 21.836], [1.277, 9.292, 21.84], [2.96, 2.474, 13.781], [9.463, 1.585, 11.796], [4.662, 2.854, 13.068], [6.758, 0.526, 14.652], [2.485, 4.181, 15.341], [5.772, 2.116, 11.685], [8.483, 2.815, 17.813], [10.347, 3.059, 12.51], [7.945, 4.802, 11.077]]}, "run_times": ["melt and quench of 2 cells with the learned potential PET-MAD, 64 runs (152 atoms): 2,771 to 5,399 s each on 4 vCPUs (AMD EPYC, Intel Xeon).", "r²SCAN relaxation, 128 runs (152 atoms): 72 to 537 s each on 16 vCPUs (AMD EPYC, Intel Xeon).", "HSE06 single point, 4 runs (152 atoms): 340 to 747 s each on 16 vCPUs (AMD EPYC, Intel Xeon)."]}